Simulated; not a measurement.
{"fragment": "SiCl3", "formula": "SiCl3", "face": "CoSi₂(110)", "about": "Part of a network of reactions for the thermal atomic layer deposition of CoSi2 on itself. The slab was cut from the crystal at rev-vdW-DF2's lattice (a = 5.349 Å), and is 7.6 Å thick, with its lowest 60% of atoms held and Co and Si outermost. In rev-vdW-DF2 its surface energy is 16% above that of the lowest face that was tried, (111), at chemical potentials midway between those of the film's equilibria with its two neighbouring solids. In rev-vdW-DF2's tests of this slab with Cl, CO and an adatom, a finer k-mesh than the energies' moved an energy of adsorption by up to 0.03 eV (1.8%), a wider cell (where the site was the same) by 0.02 eV (1.3%), and more held layers by 0.03 eV (1.8%), where the percentages are of those energies' mean size.", "method": "Plane-wave PAW DFT. rev-vdW-DF2 made the structures and vibrations, from starts that learned potentials proposed, and r²SCAN+rVV10, optB88-vdW and RPBE are single points on those structures. optB88-vdW is close kin to rev-vdW-DF2, so their agreement shows little, and RPBE has no dispersion, so it binds large fragments too weakly. A star marks what is adsorbed. Each fragment is alone in its cell on a clean face, where a film that grows is crowded and rough. Energies are electronic, with no zero-point energy unless they say so. The slab is Co30Si60, with its lowest 54 atoms held, in a cell of 1.21 nm² by 25 Å, with a dipole correction. Its k-mesh is 2×2 shifted for structures and 3×3 shifted for energies, which are extrapolated from a Gaussian smearing of 0.2 eV. Each energy had a search for lower electronic states. rev-vdW-DF2's also tested for a magnet, and the other methods have spin only where it found one. Free molecules and solids were relaxed in rev-vdW-DF2 too, in cells and meshes of their own, and each method has one cutoff for them and the slab. Atoms count as bonded within 1.22 times the sum of their covalent radii plus 0.1 Å, and hollows of different stacking aren't told apart. Wavenumbers are with the slab held still, so by the reduced mass the stretch of a bond to one of its atoms is too low, by up to about half where that atom is much the lighter.", "search": "The learned potential PET-MAD relaxed 112 starts, which were made by docking it at random sites. It then tried 64 changes to the lowest. Another learned potential relaxed 144 more starts. DFT relaxed 5 of the proposed structures.", "known_errors": ["Against 9 binding energies of H, O and small molecules on Ru, Rh and Ir, derived from measurements, the mean absolute error was 0.33 eV (29% of the mean size) in rev-vdW-DF2, 0.49 (43%) in r²SCAN+rVV10, 0.33 (29%) in optB88-vdW and 0.29 (25%) in RPBE. In rev-vdW-DF2, all of them were too strong. RPBE's error is mostly that of NH₃ and two alkanes, which it binds too weakly or not at all. In rev-vdW-DF2, 7 differences between them of over 0.2 eV (0.61 on average) were 25% off, and 100% had the right sign. So rev-vdW-DF2 missed our pass mark (0.2 eV and 25%, with differences under 50% off and 85% right in sign). Trends between faces are barely tested. No measured case had a halogen, a precursor or a large ligand, or was on Mo or a compound.", "A random 75 early fragments were searched again, about three times as hard and from another seed. In rev-vdW-DF2 that found a state over 0.1 eV lower (3% of a mean formation energy) in 6 of them, by at most 0.8 eV. The larger ones among them had had about 50 to 65 starts on PET-MAD, where later ones have 112."], "first_starts_that_became_something_else_on_PET-MAD": {"SiCl2* + Cl*": 18}, "formation_energy_eV": {"reaction": "3 HCl(g) + SiH4(g) → SiCl3* + 3.5 H2(g)", "rev-vdW-DF2": -3.46, "r²SCAN+rVV10": -3.67, "optB88-vdW": -3.54, "RPBE": -2.31, "range": "1.36 eV, 42% of their mean size (0.21 eV without RPBE)", "signs": "agree"}, "in_rev-vdW-DF2": {"bonded": "Si to 1 Co", "bonds_to_the_slab_Å": {"Si2–Co(s)": [2.22]}, "own_bonds_Å": {"Cl1–Si2": 2.08, "Si2–Cl3": 2.15, "Si2–Cl4": 2.15}, "bader_charge_e": -0.22, "bader_charges_e": {"Cl1": -0.72, "Si2": 1.92, "Cl3": -0.71, "Cl4": -0.71}, "work_function_eV": {"clean": 5.09, "with_it": 5.44}, "d_band_centre_of_the_bonded_atoms_when_clean_eV": -1.17, "largest_move_of_a_slab_atom_Å": 0.18, "wavenumbers_cm-1": "22 28 31 91 97 122 169 176 259 426 428 513", "poses_and_their_eV_above_it_on_the_structures_mesh": [["Si to 1 Co", 0.0], ["Cl to 1 Co; Si to 1 Co", 0.03], ["Si to 1 Co; Cl to 1 Co", 0.03]], "structure_Å": "Cl1 0.00 0.00 3.63; Si2 1.36 0.50 2.14; Cl3 2.00 2.46 2.71; Cl4 3.11 -0.62 2.70; Co(s) 0.71 0.27 0.03"}, "run_times": ["a search for a fragment's poses with the learned potential PET-MAD (94 atoms): 533 s on 16 vCPUs (AMD EPYC).", "relaxations with a learned potential, and not DFT (94 atoms): 18 s on one shared H100.", "rev-vdW-DF2 relaxation of a slab, 6 runs (90 to 94 atoms): 25 to 181 s each on 16 vCPUs (AMD EPYC, Intel Xeon).", "rev-vdW-DF2 single point on a slab, with a search for lower electronic states, 4 runs (90 to 94 atoms): 59 to 732 s each on 16 vCPUs (AMD EPYC, Intel Xeon).", "r²SCAN+rVV10 single point on a slab, with a search for lower electronic states, 2 runs (90 to 94 atoms): 132 to 147 s each on 16 vCPUs (AMD EPYC).", "optB88-vdW single point on a slab, with a search for lower electronic states, 2 runs (90 to 94 atoms): 39 to 154 s each on 16 vCPUs (AMD EPYC, Intel Xeon).", "RPBE single point on a slab, with a search for lower electronic states, 2 runs (90 to 94 atoms): 38 to 54 s each on 16 vCPUs (AMD EPYC, Intel Xeon).", "rev-vdW-DF2 force constants of an adsorbate by finite differences in the DFT code (94 atoms): 331 s on 16 vCPUs (AMD EPYC)."]}